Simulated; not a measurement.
{"formula": "ScZrAl2", "space_group": "Pmmm", "property": "magnetic ground state among collinear orders", "method": {"name": "r²SCAN", "program": "dft", "known_error": "On metals with no moment on V to Ni or in an f shell in our tests, it told rightly whether a magnet has a net moment or is an antiferromagnet in 4 of 7, gave moments to 7 of 18 that have no magnetic order, and made weak magnets' moments several times too large. Its competing phases and elements may have used any of our builds. Put on one zero, their energies agreed within 0.13 meV per atom in nine of ten, but about one magnetic run in fifty ended in another state."}, "notes": ["The moments are spins alone, and a site's is that within a sphere whose radius is about 0.4 of its atom's shortest bond."], "caution": "Some of these results are doubtful; see the notes after them.", "values": {"magnetic_order": "antiferromagnetic", "kind_of_order_is_decided_in_this_method": false, "net_moment_μB_per_formula_unit": 0.0, "site_moments_μB": {"Sc": [0.26, -0.26], "Zr": [0.13, -0.13]}, "list_of_orders": [{"order": "the ground state's order (spins opposed in none of the Sc–Sc pairs at 3.05 Å, all at 4.16 Å and none at 6.09 Å)", "energy_meV_per_magnetic_atom": -0.8}, {"order": "parallel spins", "energy_meV_per_magnetic_atom": 0}, {"order": "spins opposed in none of the Sc–Sc pairs at 3.05 Å, all at 4.16 Å and half at 6.09 Å (no moment on Zr)", "energy_meV_per_magnetic_atom": 3.8}, {"order": "spins opposed in all of the Sc–Sc pairs at 3.05 Å, all at 4.16 Å and none at 6.09 Å (0.1 μB on Sc)", "energy_meV_per_magnetic_atom": 4.9}]}, "structure": {"cell": {"a": 3.039, "b": 4.16, "c": 6.102}, "sites": [["Sc", "1a", 0, 0, 0], ["Zr", "1c", 0, 0, 0.5], ["Al", "2t", 0.5, 0.5, 0.2517]], "relaxed_in": "r²SCAN", "starting_structure": "a calculated one from the Alexandria database"}, "ground_state": {"method": "r²SCAN", "program": "dft", "energy_above_hull_meV_per_atom": 43}, "notes_on_the_results": {"notes": ["By their coarse meshes of k-points, the list's energies can be several meV off.", "The magnetic order is undecided, since the lowest states are too close to rank with confidence. One of them has a net moment of 0.5 μB per formula unit, and the values are for another. Spins are parallel out to 3.04 Å, and opposed in all of the Sc–Sc pairs at 4.16 Å and in all at 5.15 Å. The spins form alternating (010) layers, 4.2 Å apart. DFT often gives a metal weak moments that the real one lacks, so this one's may not be real.", "This is the lowest state found from 11 collinear starts. The list's distances and energies, per Sc, are from rougher runs with fewer k-points, on the structure relaxed from parallel spins. With the two compared states relaxed and with the full k-points, this state lies 2.4 meV per Sc below parallel spins. The list leaves out the state without moments, which lies at +8.3."]}}